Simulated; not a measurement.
{"series": "AlN with 8 In on cation sites, in a cell of 48 formula units, as a film", "what_changes": "the strain", "about": "These values are gathered from the members' own records, and the series may have further members that aren't given here. A pair of members is compared in the methods that have both. The methods disagree on it if two put it in opposite orders, each by more than any stated margin, and it's otherwise too close to tell if one is within that margin. Signs are counted likewise. A percentage is null where the mean size is within the margin. Agreement between methods doesn't show that they're right.", "quantities": [{"quantity": "the wurtzite phase's gap, in eV", "methods_and_checks": ["DFT, from structures that the learned potential PET-MAD proposed. Each semilocal functional has its own relaxations, and any other method is a single point on those of r²SCAN+rVV10. A film is a bulk cell, strained from its own composition's stress-free wurtzite phase. The gap counts a defect's level. The nearest checks against measurements follow. The HSE06 gap, against AlScN, AlBN, AlYN and ZnMgO films: 12% off on 13 values (mark 10%); the changes are 39% off; 7 of 8 go the right way. This missed our marks."], "members": [{"member": "-3%", "r²SCAN+rVV10": 3.47, "r²SCAN": 3.49, "PBEsol": 2.88, "LDA": 3.09, "HSE06": 4.28}, {"member": "-2%", "r²SCAN+rVV10": 3.48, "r²SCAN": 3.49, "PBEsol": 2.89, "LDA": 3.09, "HSE06": 4.28}, {"member": "-1%", "r²SCAN+rVV10": 3.46, "r²SCAN": 3.47, "PBEsol": 2.88, "LDA": 3.09, "HSE06": 4.26}, {"member": "0%", "r²SCAN+rVV10": 3.42, "r²SCAN": 3.42, "PBEsol": 2.84, "LDA": 3.05, "HSE06": 4.2}, {"member": "1%", "r²SCAN+rVV10": 3.28, "r²SCAN": 3.29, "PBEsol": 2.71, "LDA": 2.92, "HSE06": 4.06}, {"member": "2%", "r²SCAN+rVV10": 3.14, "r²SCAN": 3.15, "PBEsol": 2.57, "LDA": 2.78, "HSE06": 3.91}, {"member": "3%", "r²SCAN+rVV10": 2.99, "r²SCAN": 3.0, "PBEsol": 2.43, "LDA": 2.63, "HSE06": 3.76}], "agreement": {"margin": 0.03, "all methods": {"on_each_member's_sign": {"agree": 7, "disagree": 0}, "on_each_pair's_order": {"agree": 18, "disagree": 0, "too_close_to_tell": 3}}, "r²SCAN against r²SCAN+rVV10": {"on_each_member's_sign": {"agree": 7, "disagree": 0}, "on_each_pair's_order": {"agree": 18, "disagree": 0, "too_close_to_tell": 3}, "mean_difference": 0.01, "mean_absolute_difference_as_percent_of_the_mean_size": 0.3, "mean_absolute_difference_in_changes_between_members_as_percent_of_their_mean_size": 2.6}, "PBEsol against r²SCAN+rVV10": {"on_each_member's_sign": {"agree": 7, "disagree": 0}, "on_each_pair's_order": {"agree": 18, "disagree": 0, "too_close_to_tell": 3}, "mean_difference": -0.577, "mean_absolute_difference_as_percent_of_the_mean_size": 17.4, "mean_absolute_difference_in_changes_between_members_as_percent_of_their_mean_size": 6.1}, "LDA against r²SCAN+rVV10": {"on_each_member's_sign": {"agree": 7, "disagree": 0}, "on_each_pair's_order": {"agree": 18, "disagree": 0, "too_close_to_tell": 3}, "mean_difference": -0.37, "mean_absolute_difference_as_percent_of_the_mean_size": 11.1, "mean_absolute_difference_in_changes_between_members_as_percent_of_their_mean_size": 6.1}, "HSE06 against r²SCAN+rVV10": {"on_each_member's_sign": {"agree": 7, "disagree": 0}, "on_each_pair's_order": {"agree": 18, "disagree": 0, "too_close_to_tell": 3}, "mean_difference": 0.787, "mean_absolute_difference_as_percent_of_the_mean_size": 23.7, "mean_absolute_difference_in_changes_between_members_as_percent_of_their_mean_size": 8.7}}}, {"quantity": "the barrier to uniform reversal by the layered hexagonal structure, in meV per formula unit", "methods_and_checks": ["DFT, from structures that the learned potential PET-MAD proposed. Each semilocal functional has its own relaxations, and any other method is a single point on those of r²SCAN+rVV10. A film is a bulk cell, strained from its own composition's stress-free wurtzite phase. A barrier is its top over the starting state, so it leaves out the larger climb from any lower structure on the way. Barriers have no measured values. The nearest checks against measurements follow, for r²SCAN+rVV10. The steepest slope of a uniform reversal's energy against its polarisation, in stress-free cells, against alloy films' coercive fields: 4.0 times as large on 9 values (mark 50%). This missed our marks. In clamped AlScN it's 6 times. Films switch by nuclei and moving walls. That slope's relative changes, against those of coercive fields: the changes are 39% off; 12 of 14 go the right way. This met our marks."], "members": [{"member": "-3%", "r²SCAN+rVV10": 723.4, "r²SCAN": 706.1, "PBEsol": 690.0, "LDA": 716.9, "HSE06": 710.7}, {"member": "-2%", "r²SCAN+rVV10": 663.6, "r²SCAN": 656.2, "PBEsol": 628.6, "LDA": 652.5, "HSE06": 654.6}, {"member": "-1%", "r²SCAN+rVV10": 585.4, "r²SCAN": 582.8, "PBEsol": 549.7, "LDA": 569.4, "HSE06": 578.4}, {"member": "0%", "r²SCAN+rVV10": 508.9, "r²SCAN": 509.8, "PBEsol": 474.0, "LDA": 489.6, "HSE06": 503.7}, {"member": "1%", "r²SCAN+rVV10": 436.1, "r²SCAN": 439.4, "PBEsol": 402.7, "LDA": 414.7, "HSE06": 432.5}, {"member": "2%", "r²SCAN+rVV10": 367.4, "r²SCAN": 372.6, "PBEsol": 336.0, "LDA": 344.8, "HSE06": 365.2}, {"member": "3%", "r²SCAN+rVV10": 302.4, "r²SCAN": 309.0, "PBEsol": 273.3, "LDA": 279.3, "HSE06": 301.4}], "agreement": {"margin": 2.0, "all methods": {"on_each_member's_sign": {"agree": 7, "disagree": 0}, "on_each_pair's_order": {"agree": 21, "disagree": 0}}, "r²SCAN against r²SCAN+rVV10": {"on_each_member's_sign": {"agree": 7, "disagree": 0}, "on_each_pair's_order": {"agree": 21, "disagree": 0}, "mean_difference": -1.61, "mean_absolute_difference_as_percent_of_the_mean_size": 1.2, "mean_absolute_difference_in_changes_between_members_as_percent_of_their_mean_size": 5.1}, "PBEsol against r²SCAN+rVV10": {"on_each_member's_sign": {"agree": 7, "disagree": 0}, "on_each_pair's_order": {"agree": 21, "disagree": 0}, "mean_difference": -33.3, "mean_absolute_difference_as_percent_of_the_mean_size": 6.5, "mean_absolute_difference_in_changes_between_members_as_percent_of_their_mean_size": 1.4}, "LDA against r²SCAN+rVV10": {"on_each_member's_sign": {"agree": 7, "disagree": 0}, "on_each_pair's_order": {"agree": 21, "disagree": 0}, "mean_difference": -17.1, "mean_absolute_difference_as_percent_of_the_mean_size": 3.3, "mean_absolute_difference_in_changes_between_members_as_percent_of_their_mean_size": 3.9}, "HSE06 against r²SCAN+rVV10": {"on_each_member's_sign": {"agree": 7, "disagree": 0}, "on_each_pair's_order": {"agree": 21, "disagree": 0}, "mean_difference": -5.81, "mean_absolute_difference_as_percent_of_the_mean_size": 1.1, "mean_absolute_difference_in_changes_between_members_as_percent_of_their_mean_size": 2.6}}}, {"quantity": "the barrier on the lowest free path found, in meV per formula unit", "methods_and_checks": ["DFT, from structures that the learned potential PET-MAD proposed. Each semilocal functional has its own relaxations, and any other method is a single point on those of r²SCAN+rVV10. A film is a bulk cell, strained from its own composition's stress-free wurtzite phase. A barrier is its top over the starting state, so it leaves out the larger climb from any lower structure on the way. On a free path the rows of atoms needn't reverse in step, so its barrier depends on the cell's size. The main method is r²SCAN+rVV10. The other methods have only the saddle that is highest in the main one. Barriers have no measured values. The nearest checks against measurements follow, for r²SCAN+rVV10. The steepest slope of a uniform reversal's energy against its polarisation, in stress-free cells, against alloy films' coercive fields: 4.0 times as large on 9 values (mark 50%). This missed our marks. In clamped AlScN it's 6 times. Films switch by nuclei and moving walls. That slope's relative changes, against those of coercive fields: the changes are 39% off; 12 of 14 go the right way. This met our marks."], "members": [{"member": "-3%", "r²SCAN+rVV10": 110.4, "r²SCAN": 103.5, "PBEsol": 109.1, "LDA": 114.5, "HSE06": 103.3}, {"member": "-2%", "r²SCAN+rVV10": 107.5, "r²SCAN": 102.6, "PBEsol": 104.4, "LDA": 109.5, "HSE06": 102.9}, {"member": "-1%", "r²SCAN+rVV10": 101.7, "r²SCAN": 96.9, "PBEsol": 98.9, "LDA": 103.7, "HSE06": 97.3}, {"member": "0%", "r²SCAN+rVV10": 103.0, "r²SCAN": 98.8, "PBEsol": 99.5, "LDA": 104.0, "HSE06": 98.9}, {"member": "1%", "r²SCAN+rVV10": 92.3, "r²SCAN": 88.8, "PBEsol": 89.2, "LDA": 93.3, "HSE06": 89.1}, {"member": "2%", "r²SCAN+rVV10": 84.6, "r²SCAN": 81.5, "PBEsol": 81.7, "LDA": 85.3, "HSE06": 81.9}, {"member": "3%", "r²SCAN+rVV10": 79.9, "r²SCAN": 77.2, "PBEsol": 77.0, "LDA": 80.4, "HSE06": 77.6}], "agreement": {"margin": 2.0, "all methods": {"on_each_member's_sign": {"agree": 7, "disagree": 0}, "on_each_pair's_order": {"agree": 19, "disagree": 0, "too_close_to_tell": 2}}, "r²SCAN against r²SCAN+rVV10": {"on_each_member's_sign": {"agree": 7, "disagree": 0}, "on_each_pair's_order": {"agree": 19, "disagree": 0, "too_close_to_tell": 2}, "mean_difference": -4.3, "mean_absolute_difference_as_percent_of_the_mean_size": 4.4, "mean_absolute_difference_in_changes_between_members_as_percent_of_their_mean_size": 11.8}, "PBEsol against r²SCAN+rVV10": {"on_each_member's_sign": {"agree": 7, "disagree": 0}, "on_each_pair's_order": {"agree": 20, "disagree": 0, "too_close_to_tell": 1}, "mean_difference": -2.8, "mean_absolute_difference_as_percent_of_the_mean_size": 2.9, "mean_absolute_difference_in_changes_between_members_as_percent_of_their_mean_size": 5.0}, "LDA against r²SCAN+rVV10": {"on_each_member's_sign": {"agree": 7, "disagree": 0}, "on_each_pair's_order": {"agree": 20, "disagree": 0, "too_close_to_tell": 1}, "mean_difference": 1.61, "mean_absolute_difference_as_percent_of_the_mean_size": 1.7, "mean_absolute_difference_in_changes_between_members_as_percent_of_their_mean_size": 9.7}, "HSE06 against r²SCAN+rVV10": {"on_each_member's_sign": {"agree": 7, "disagree": 0}, "on_each_pair's_order": {"agree": 19, "disagree": 0, "too_close_to_tell": 2}, "mean_difference": -4.06, "mean_absolute_difference_as_percent_of_the_mean_size": 4.2, "mean_absolute_difference_in_changes_between_members_as_percent_of_their_mean_size": 13.1}}}, {"quantity": "the polarisation that reverses by the layered hexagonal structure, in μC/cm²", "methods_and_checks": ["DFT, from structures that the learned potential PET-MAD proposed. Each semilocal functional has its own relaxations, and any other method is a single point on those of r²SCAN+rVV10. A film is a bulk cell, strained from its own composition's stress-free wurtzite phase. The nearest checks against measurements follow, for r²SCAN+rVV10. The polarisation, against the remanent one of AlScN, AlBN, AlYN, AlGdN, GaScN and ZnMgO films: 7% off on 15 values (mark 10%); the changes are 37% off; 6 of 6 go the right way. This met our marks."], "members": [{"member": "-3%", "r²SCAN+rVV10": 144.9, "r²SCAN": 144.3, "PBEsol": 144.5, "LDA": 147.2}, {"member": "-2%", "r²SCAN+rVV10": 139.9, "r²SCAN": 139.4, "PBEsol": 139.5, "LDA": 142.0}, {"member": "-1%", "r²SCAN+rVV10": 135.1, "r²SCAN": 134.6, "PBEsol": 134.6, "LDA": 137.0}, {"member": "0%", "r²SCAN+rVV10": 130.4, "r²SCAN": 130.1, "PBEsol": 129.9, "LDA": 132.1}, {"member": "1%", "r²SCAN+rVV10": 125.9, "r²SCAN": 125.6, "PBEsol": 125.2, "LDA": 127.3}, {"member": "2%", "r²SCAN+rVV10": 121.4, "r²SCAN": 121.3, "PBEsol": 120.6, "LDA": 122.6}, {"member": "3%", "r²SCAN+rVV10": 116.9, "r²SCAN": 116.9, "PBEsol": 116.1, "LDA": 117.9}], "agreement": {"margin": 0.3, "all methods": {"on_each_member's_sign": {"agree": 7, "disagree": 0}, "on_each_pair's_order": {"agree": 21, "disagree": 0}}, "r²SCAN against r²SCAN+rVV10": {"on_each_member's_sign": {"agree": 7, "disagree": 0}, "on_each_pair's_order": {"agree": 21, "disagree": 0}, "mean_difference": -0.329, "mean_absolute_difference_as_percent_of_the_mean_size": 0.3, "mean_absolute_difference_in_changes_between_members_as_percent_of_their_mean_size": 2.2}, "PBEsol against r²SCAN+rVV10": {"on_each_member's_sign": {"agree": 7, "disagree": 0}, "on_each_pair's_order": {"agree": 21, "disagree": 0}, "mean_difference": -0.586, "mean_absolute_difference_as_percent_of_the_mean_size": 0.4, "mean_absolute_difference_in_changes_between_members_as_percent_of_their_mean_size": 1.7}, "LDA against r²SCAN+rVV10": {"on_each_member's_sign": {"agree": 7, "disagree": 0}, "on_each_pair's_order": {"agree": 21, "disagree": 0}, "mean_difference": 1.66, "mean_absolute_difference_as_percent_of_the_mean_size": 1.3, "mean_absolute_difference_in_changes_between_members_as_percent_of_their_mean_size": 4.8}}}]}